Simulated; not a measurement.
{"formula": "LiCa7Ge3H3", "space_group": "Pnma", "property": "point defect", "of": {"defect": "Ge vacancy", "site": ["Ge", "4c", 0.3929, 0.25, 0.4235]}, "method": {"name": "HSE06 supercell at one k-point, with the atoms held where r²SCAN left them after a search in PBEsol, and corrected for its size", "program": "VASP 6.6.1, with our DFT code for the band gap and the permittivities, and pydefect 0.10.1 for the correction", "known_error": "Seven anion vacancies' levels were 0.5 eV from measured ones on average."}, "notes": ["A shallow level's depth isn't the hybrid's own, since the model takes its mass and permittivity from the study in r²SCAN."], "values": {"host_band_gap_eV": 1.24, "stable_charges": [3, 2, 1, 0], "further_charges_may_be_stable": true, "transition_levels": [{"charges": "+3/+2", "above_valence_band_eV": 0.04, "below_conduction_band_eV": 1.2}, {"charges": "+2/+1", "above_valence_band_eV": 1.19, "below_conduction_band_eV": 0.05, "kind": "shallow donor"}, {"charges": "+1/0", "above_valence_band_eV": 1.23, "below_conduction_band_eV": 0.01, "kind": "shallow donor"}]}, "structure": {"cell": {"a": 9.822, "b": 13.714, "c": 8.727}, "sites": [["Li", "4c", 0.135, 0.25, 0.2443], ["Ca", "4c", 0.3838, 0.25, 0.8047], ["Ca", "8d", 0.0892, 0.1101, 0.945], ["Ca", "8d", 0.1135, 0.6105, 0.6698], ["Ca", "8d", 0.1847, 0.119, 0.5457], ["Ge", "4c", 0.3929, 0.25, 0.4235], ["Ge", "8d", 0.1317, 0.5251, 0.2875], ["H", "4c", 0.0234, 0.25, 0.4597], ["H", "4c", 0.1334, 0.25, 0.748], ["H", "4c", 0.2479, 0.25, 0.0408]], "relaxed_in": "r²SCAN", "starting_structure": "a calculated one from the Materials Project"}, "ground_state": {"method": "r²SCAN", "program": "our DFT code", "energy_above_hull_meV_per_atom": 0, "magnetic_order": "none"}, "notes_on_the_results": {"notes": ["Charges from +4 to +2 were calculated, in a supercell of 112 atoms whose images lie 13.1 Å apart. There, at one mean-value k-point, away from Γ, VASP relaxed six defect structures with PBEsol, and then, with r²SCAN, the best at each charge that the defect held. A relaxation stops, often at its first step in the second functional, once it is predicted to gain under 4 meV more in the first or 8 meV in the second, and that gain is counted. One that runs out of steps may have up to 50 meV left. The size correction (after Kumagai and Oba) uses a static permittivity of 21 to 31 by axis. Of two sites it is on the one that is lowest at a charge of +4, by 0.32 eV in PBEsol. Its other charges were started only there, and on another site its levels may differ.", "VASP then ran HSE06 on two of the defect's structures and on the perfect cell, with the atoms held. Those are the states that were stable in r²SCAN or might become so, and the hybrid hasn't tested any other charge. The valence-band top is the perfect cell's highest level, moved by r²SCAN's step from its k-point to the true top, and the gap of 1.2 eV is HSE06's by our DFT code.", "As the Fermi level rises through the gap, the defect's charge goes from +3 to +2, then +1, then 0. (+3/+2) lies 0.04 eV above the valence-band top and 1.20 eV below the conduction-band bottom. (+2/+1) is shallow: no supercell had that charge, and a hydrogen-like model with a calculated band mass of 0.55 free-electron masses binds it by roughly 0.047 eV. (+1/0) is shallow: no supercell had that charge, and a hydrogen-like model with a calculated band mass of 0.55 free-electron masses binds it by roughly 0.012 eV. No negative state was found to be stable in the gap.", "Counting from the valence-band top, the study from r²SCAN's energies, in the same gap, has (+3/+2) at 0.08 eV; (+2/+1) shallow, about 0.047 eV from the conduction-band bottom by a hydrogen-like model; (+1/0) shallow, about 0.012 eV from the conduction-band bottom by a hydrogen-like model.", "At a charge of +3, with one unpaired electron, its 2 nearest Li (at first 2.79 to 2.98 Å away) move about 0.25 Å outwards, and its 7 nearest Ca (at first 2.92 to 3.33 Å away) move about 0.15 Å outwards. At a charge of +2, its 2 nearest Li (at first 2.79 to 2.98 Å away) move about 0.15 Å outwards, and its 7 nearest Ca (at first 2.92 to 3.33 Å away) move about 0.05 Å outwards.", "No run was made at a charge of +1 and 0, so a deeper state there isn't ruled out. No run was made at a negative charge, since the search stops where PBEsol shows no level of the defect's own for more electrons, so such a state isn't ruled out. That near the valence-band top, and at so high a charge, (+3/+2) may not lie in the gap at all, given the error of the correction for the cell's size.", "The remaining notes are on the crystal's structure and ground state.", "At its size, the gap in r²SCAN is typically 20 to 40% too narrow, by our tests, and can be under half the real one."]}, "run_times": {"this_property": ["Our DFT code, r²SCAN single point (56 atoms, 8 k-points): 48 s on 4 vCPUs (Intel Xeon).", "Our DFT code, HSE06 single point with band energies (56 atoms, 4 k-points, bands at 1 k-point): 3.8 min on 32 vCPUs (Intel Xeon).", "Our DFT code, r²SCAN single point with band energies (56 atoms, 24 k-points, bands at 4 k-points): 18 s on 16 vCPUs (AMD EPYC).", "Our DFT code, r²SCAN DFPT Γ-point phonons, permittivity and Born charges with their ground state (56 atoms, 24 k-points, further k-points of its own for the field's response): 9.5 min on 16 vCPUs (AMD EPYC).", "pydefect, finite-size charge corrections, 11 runs: 2 to 3 s each on 4 vCPUs (AMD EPYC), summing to 27 s.", "Its runs, timed or not, include those on the perfect crystal, and the semilocal search for the defect's structures."]}}